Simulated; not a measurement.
{"formula": "SrMgVF6", "space_group": "P-31c", "property": "Bader charges", "method": {"name": "r²SCAN+U (U = 1 eV on V), with Bader's analysis of the density", "program": "our DFT code", "known_error": "In our tests on over 100 crystals, our DFT code's and VASP's mean charges of an element differed by 0.01 e in the median, and by about 0.3 e at most, in perchlorates, where our DFT code's match a calculation with all the electrons."}, "notes": ["A Bader charge is not an oxidation state: in a salt it's usually smaller, and in an alloy it also counts how the atoms share the space.", "Our own script averages the atoms' charges, and gives any maximum of the density on a bond between two like atoms of a non-metal or metalloid to those atoms.", "The remaining notes are on the crystal's structure and ground state.", "In our tests on five chlorides and bromides, the gap in r²SCAN with a U was up to 1.5 eV too narrow. We have tested no fluoride, whose gap may be several eV too narrow.", "r²SCAN+U can choose the wrong magnetic order, or give one to a crystal that really has none."], "caution": "The crystal's structure or ground state is in some doubt; see the notes after the results.", "values": {"mean_charges_e": {"Sr": 1.75, "Mg": 1.79, "V": 1.61, "F": -0.86}, "mean_basin_volumes_Å3": {"Sr": 17.6, "Mg": 4.4, "V": 10.6, "F": 15.9}}, "structure": {"cell": {"a": 5.352, "c": 10.333}, "sites": [["Sr", "2b", 0, 0, 0], ["Mg", "2c", "1/3", "2/3", 0.25], ["V", "2d", "2/3", "1/3", 0.25], ["F", "12i", 0.0136, 0.3672, 0.144]], "relaxed_in": "r²SCAN+U (U = 1 eV on V)", "starting_structure": "a calculated one from the Alexandria database"}, "ground_state": {"method": "r²SCAN+U", "program": "our DFT code", "energy_above_hull_meV_per_atom": 29, "magnetic_order": "ferromagnetic", "kind_of_order_is_decided_in_this_method": false}, "notes_on_the_results": {"notes": ["The remaining notes are on the crystal's structure and ground state.", "The magnetic order is undecided, since the lowest states are too close to rank with confidence.", "The gap depends on the order: in r²SCAN+U and on the same k-points, another state, with opposed spins and no net moment, has a gap that is 0.12 eV wider."]}, "run_times": {"this_property": ["Our DFT code, r²SCAN+U single point with Bader charges (18 atoms, 196 k-points, spin-polarised): 18 s on 16 vCPUs (AMD EPYC)."]}}